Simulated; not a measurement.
{"formula": "ZrS2", "space_group": "I4/m", "property": "relaxed structure and formation energy", "method": {"name": "r²SCAN+rVV10", "program": "dft"}, "notes": ["A learned potential took the relaxation's first steps, and DFT finished it. No distortion of lower symmetry was looked for, except any that an order of spins or orbitals brings, so the crystal may be unstable against one.", "The hull is built from a list of measured and predicted phases of these elements, in the same method. Most of those were relaxed by a learned potential and then loosely by DFT, which in a few left the potential's cell as it was.", "In our tests the cohesive energies of 22 transition metals missed by 0.4 eV per atom on average, and a compound carries its elements' errors in proportion.", "A label such as S1 counts that element's sites, in the structure's order.", "The formation energy is relative to ω-Zr (lower in r²SCAN+rVV10 than its usual form) and orthorhombic S₈.", "The gap in r²SCAN+rVV10 is typically 20 to 30% too narrow, by our tests."], "structure": {"cell": {"a": 13.18, "c": 3.705}, "sites": [["Zr", "8h", 0.1604, 0.3313, 0], ["S", "8h", 0.038, 0.6672, 0], ["S", "8h", 0.3027, 0.6488, 0]], "relaxed_in": "r²SCAN+rVV10", "before_relaxation": {"source": "a calculated one from the Open Quantum Materials Database", "space_group": "I4/m", "cell": {"a": 13.267, "c": 3.702}, "sites": [["Zr", "8h", 0.1614, 0.3315, 0], ["S", "8h", 0.0373, 0.6679, 0], ["S", "8h", 0.3026, 0.6481, 0]]}}, "values": {"formation_energy_eV_per_atom": -1.73, "energy_above_hull_meV_per_atom": 65, "cohesive_energy_eV_per_atom": 5.78, "band_gap_eV": 1.46, "gap_is_direct": false, "least_direct_gap_eV": 1.48, "density_g_per_cm3": 3.21, "volume_Å3_per_atom": 26.82, "magnetic_order": "none", "dimensions_of_bonding": 3, "is_polar": false, "nearest_neighbours_Å": {"Zr–S": 2.53}, "neighbours": {"Zr": "6 S at 2.53 to 2.62 Å [ZrS₆ octahedron, angles 87 to 94°]", "S1": "3 Zr (2 at 2.53 and 1 at 2.62 Å)", "S2": "3 Zr (1 at 2.54 and 2 at 2.56 Å)"}, "shortest_distances_of_other_pairs_Å": {"Zr–Zr": 3.69}, "lowest_mixture_of_other_formulas": [{"formula": "Zr13S24", "space_group": "P-1", "share_of_atoms": 0.822, "formation_energy_eV_per_atom": -1.806, "structure_is_by_analogy": true}, {"formula": "ZrS3", "space_group": "P2_1/m", "share_of_atoms": 0.178, "formation_energy_eV_per_atom": -1.439, "structure_is_from": "the Materials Project"}], "energy_above_that_mixture_meV_per_atom": 10}, "measured": ["Measured on ZrS2 (1T, P-3m1): band gap 1.68 eV.", "Measured on ZrS2 (phase not stated): band gap 1.68 eV (indirect).", "Measured on ZrS2 (P-3m1): cohesive energy 5.98 eV per atom (heats of formation).", "Measured on ZrS2 (C6 (CdI2 type), P-3m1): density 3.87 g/cm³ (298 K).", "Measured on ZrS2 (hexagonal, P-3m1): density 3.82 g/cm³ (theoretical density).", "Measured on ZrS2 (phase not stated): density 3.87 g/cm³ (hexagonal).", "Measured on ZrS2 (P-3m1): formation enthalpy -576.9 kJ/mol (at 298 K).", "Measured on ZrS2 (hexagonal, P-3m1): formation enthalpy -577.4 kJ/mol, or -1.995 eV/atom (298 K).", "Measured on ZrS2 (P-3m1): formation enthalpy -135.3 kcal/mol (298 K)."], "notes_on_the_results": {"notes": ["Through its 6 S, Zr shares edges with 4 Zr, and corners with 4 Zr (Zr–S–Zr 133°).", "The crystal lies 65 meV per atom above another structure of this formula, in space group P-3m1. That structure has a formation energy of −1.796 eV per atom and 22.9 Å³ per atom, and is listed with 9 atoms in its primitive cell. On its own mesh of k-points, that structure's gap is 1.2 eV in r²SCAN+rVV10.", "No moments survive from a start with parallel spins.", "The band gap is indirect, from a point near k = (0.23, 0.42, 0) to a point near k = (0.17, 0.67, 0). At their nearest, the two edges' k-points lie 0.12 Å⁻¹ apart. The least direct gap lies at a point near k = (0.23, 0.42, 0). Here k is in the reciprocal axes of the conventional cell."], "on_the_method": {"known_error": "On compounds with a large volume per atom in our tests, it missed measured formation enthalpies by 0.06 eV per atom and volumes by 1.7% on average. Its competing phases and elements may have used any of our builds. Put on one zero, their energies agreed within 0.13 meV per atom in nine of ten, but about one magnetic run in fifty ended in another state."}}, "run_times": {"relaxation_and_ground_state": ["The learned potential PET-MAD, first guess at the structure, which DFT may not use (12 atoms): 15 s on 4 vCPUs (Intel Xeon).", "r²SCAN+rVV10 single point, 2 runs (12 atoms): 11 s (135 k-points) and 15 s (48 k-points, spin-polarised) on 4 vCPUs (AMD EPYC).", "r²SCAN+rVV10 relaxation (12 atoms, 48 k-points, 6 steps): 7 s on 16 vCPUs (AMD EPYC).", "r²SCAN+rVV10 single point with band energies, 2 runs (12 atoms, 48 k-points): 6 s (bands at 36 k-points) and 6 s (bands at 39 k-points) on 16 vCPUs (AMD EPYC).", "r²SCAN+rVV10 single point with band energies (12 atoms, 48 k-points, bands at 26 k-points): 17 s on 4 vCPUs (AMD EPYC).", "Together these used 8.9 vCPU-minutes."]}}